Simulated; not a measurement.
{"formula": "BaTaH7", "space_group": "P2_1", "property": "relaxed structure and formation energy", "method": {"name": "r²SCAN", "program": "dft", "known_error": "On compounds other than oxides and halides in our tests, it missed measured formation enthalpies by 0.06 eV per atom and volumes by 1.6% on average. Its competing phases and elements may have used any of our builds. Put on one zero, their energies agreed within 0.13 meV per atom in nine of ten, but about one magnetic run in fifty ended in another state."}, "notes": ["A learned potential took the relaxation's first steps, and DFT finished it. No distortion of lower symmetry was looked for, except any that an order of spins or orbitals brings, so the crystal may be unstable against one.", "The values with spin–orbit coupling rest on a further run, with no atom moved. All the others leave it out.", "The hull is built from a list of measured and predicted phases of these elements, in the same method. Most of those were relaxed by a learned potential and then loosely by DFT, which in a few left the potential's cell as it was.", "In our tests the cohesive energies of 22 transition metals missed by 0.4 eV per atom on average, and a compound carries its elements' errors in proportion.", "The formation energy leaves out zero-point energy, which matters with so much hydrogen.", "A label such as H1 counts that element's sites, in the structure's order.", "The formation energy is relative to bcc Ba, bcc Ta and H₂ molecules.", "Our list of phases has no other structure of this formula, so none was compared.", "The gap in r²SCAN is typically 20 to 30% too narrow, by our tests."], "structure": {"cell": {"a": 5.737, "b": 5.157, "c": 7.026, "beta": 111.79}, "sites": [["Ba", "2a", 0.1418, 0, 0.2967], ["Ta", "2a", 0.4089, -0.0136, 0.8743], ["H", "2a", 0.0869, 0.0024, 0.8783], ["H", "2a", 0.1949, 0.8054, 0.6532], ["H", "2a", 0.2508, 0.2135, 0.6581], ["H", "2a", 0.2863, 0.3797, 0.9505], ["H", "2a", 0.3587, 0.7545, 0.0709], ["H", "2a", 0.4341, 0.466, 0.3134], ["H", "2a", 0.4955, 0.6398, 0.8537]], "relaxed_in": "r²SCAN", "before_relaxation": {"source": "a guess, made by putting other elements into another crystal's structure, and relaxing or resizing it with learned potentials", "space_group": "P2_1", "cell": {"a": 5.507, "b": 5.083, "c": 6.984, "beta": 109.55}, "sites": [["Ba", "2a", 0.1516, 0, 0.3111], ["Ta", "2a", 0.4072, 0.0044, 0.8823], ["H", "2a", 0.0732, 0.0142, 0.8779], ["H", "2a", 0.1768, 0.8436, 0.6612], ["H", "2a", 0.272, 0.2261, 0.6648], ["H", "2a", 0.2858, 0.3361, 0.9573], ["H", "2a", 0.3286, 0.7571, 0.0607], ["H", "2a", 0.435, 0.468, 0.3111], ["H", "2a", 0.466, 0.635, 0.8383]]}}, "values": {"formation_energy_eV_per_atom": -0.394, "energy_above_hull_meV_per_atom": 0, "cohesive_energy_eV_per_atom": 3.32, "band_gap_eV": 1.49, "gap_is_direct": false, "least_direct_gap_eV": 1.51, "density_g_per_cm3": 5.6, "volume_Å3_per_atom": 10.72, "magnetic_order": "none", "formation_energy_with_spin_orbit_eV_per_atom": -0.393, "band_gap_with_spin_orbit_eV": 1.46, "least_direct_gap_with_spin_orbit_eV": 1.5, "dimensions_of_bonding": 3, "is_polar": true, "nearest_neighbours_Å": {"Ta–H": 1.81, "Ba–H": 2.5}, "neighbours": {"Ba": "13 H at 2.50 to 3.20 Å", "Ta": "10 H (9 at 1.81 to 1.95 and 1 at 2.27 Å)", "H1 and H6": "1 Ta at 1.86 Å and 3 Ba at 2.84 to 3.20 Å", "H2 and H3": "1 Ta at 1.84 to 1.86 Å and 2 Ba at 2.61 to 2.81 Å", "H4": "2 Ta at 1.81 and 2.27 Å (97° apart) and 1 Ba at 2.50 Å", "H5 and H7": "2 Ta at 1.86 to 1.95 Å (107 to 109° apart) and 1 Ba at 2.67 to 2.76 Å"}, "shortest_distances_of_other_pairs_Å": {"Ta–Ta": 3.08, "Ba–Ta": 3.77}, "lowest_mixture_of_other_formulas": [{"formula": "Ta3H8", "space_group": "Pm-3m", "share_of_atoms": 0.407, "formation_energy_eV_per_atom": -0.138, "structure_is_by_analogy": true}, {"formula": "BaH2", "space_group": "Pnma", "share_of_atoms": 0.333, "formation_energy_eV_per_atom": -0.637, "structure_is_from": "the Materials Project"}, {"formula": "H2", "share_of_atoms": 0.259}], "energy_above_that_mixture_meV_per_atom": -126}, "notes_on_the_results": {"notes": ["Through its 13 H, Ba shares faces with 3 Ta, edges with 8 Ba and 3 Ta, and a corner with 1 Ta. Through its 10 H, Ta shares faces with 3 Ba and 2 Ta, edges with 3 Ba, and a corner with 1 Ba.", "No moments survive from a start with parallel spins.", "The band gap is indirect, from a point near k = (0, 0.14, 0) to Γ. At their nearest, the two edges' k-points lie 0.17 Å⁻¹ apart. The least direct gap lies at Γ. Here k is in the reciprocal axes of the conventional cell."]}, "run_times": {"relaxation_and_ground_state": ["The learned potential PET-MAD, first guess at the structure, which DFT may not use (18 atoms): 10 s on 4 vCPUs (Intel Xeon).", "r²SCAN single point, 2 runs (18 atoms): 11 s (36 k-points) and 23 s (60 k-points, spin-polarised) on 4 vCPUs (Intel Xeon).", "r²SCAN single point (18 atoms, 200 k-points): 6 s on 16 vCPUs (AMD EPYC).", "r²SCAN relaxation (18 atoms, 100 k-points, 9 steps): 17 s on 16 vCPUs (Intel Xeon).", "r²SCAN single point with band energies (18 atoms, 60 k-points, bands at 124 k-points): 7 s on 16 vCPUs (Intel Xeon).", "r²SCAN single point with band energies (18 atoms, 60 k-points, bands at 15 k-points): 18 s on 4 vCPUs (Intel Xeon).", "r²SCAN+SOC single point with band energies (18 atoms, 36 k-points, bands at 13 k-points): 8 s on 16 vCPUs (AMD EPYC).", "Together these used 14 vCPU-minutes."]}}